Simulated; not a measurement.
{"material": "amorphous Hf₅₀Lu₃₀La₁₂Si₈ oxide", "nominal_atomic_percent": {"Hf": 17.92, "La": 4.3, "Lu": 10.75, "O": 64.16, "Si": 2.87}, "how_its_cells_were_made": "The learned potential PET-MAD-S 1.6 cooled 6 melts of about 100 atoms (starting temperature 4400 to 4500 K) at 96 to 99 K/ps, with its pressure corrected to DFT's, to 45% of their starting temperature, and then to 300 K in a few ps. VASP, in r²SCAN+rVV10 without spin, then relaxed each glass's atoms and volume at 0 K. Springs kept the hot anions from pairing. So fast a quench leaves more disorder than a real glass has, and the composition may really crystallise or unmix.", "cell": "Number 2 of 6. One cell's values scatter about the glass's.", "atoms_in_the_cell": {"Hf": 18, "La": 5, "Lu": 11, "O": 66, "Si": 3}, "structure": {"method": "A learned potential's quench, last relaxed in r²SCAN+rVV10 by our DFT code.", "cubic_cell_side_angstrom": 11.124, "positions_angstrom": {"Hf": [[10.09, 10.54, 0.62], [0.42, 8.92, 3.48], [9.57, 8.94, 6.81], [3.69, 6.86, 0.3], [0.06, 6.7, 0.74], [10.06, 3.32, 0.32], [10.23, 5.86, 8.77], [7.5, 6.3, 10.36], [9.06, 6.78, 4.01], [0.03, 3.83, 3.24], [7.02, 9.95, 9.74], [10.38, 3.58, 6.35], [4.8, 4.44, 9.34], [1.92, 0.53, 3.4], [9.88, 0.73, 4.04], [4.34, 8.1, 8.32], [6.08, 6.6, 2.42], [7.32, 5.97, 7.11]], "La": [[4.47, 1.01, 8.95], [3.78, 3.35, 1.45], [1.1, 8.89, 9.32], [7.31, 0.34, 6.71], [7.05, 1.56, 0.65]], "Lu": [[1.58, 4.11, 9.4], [8.12, 2.95, 8.71], [4.07, 10.17, 0.93], [0.62, 0.78, 7.26], [2.98, 6.26, 3.59], [5.95, 8.28, 5.29], [5.22, 1.01, 3.92], [7.47, 10.07, 2.75], [2.64, 3.81, 5.99], [1.26, 6.97, 6.26], [7.7, 3.35, 3.57]], "O": [[7.64, 5.49, 3.35], [2.56, 10.85, 7.4], [4.91, 0.52, 6.61], [8.07, 7.34, 5.78], [6.02, 2.8, 7.65], [9.18, 10.65, 5.53], [10.77, 8.65, 0.1], [0.63, 4.91, 7.33], [6.43, 5.62, 0.7], [7.51, 7.99, 3.17], [8.47, 6.86, 8.54], [9.45, 6.01, 10.83], [3.31, 11.1, 4.77], [0.95, 2.47, 5.92], [0.49, 11.11, 10.42], [8.03, 9.56, 7.93], [7.36, 0.92, 9.14], [1.12, 2.62, 0.1], [4.2, 9.07, 6.27], [10.5, 3.9, 9.49], [2.85, 5.78, 5.65], [6.45, 10.28, 4.7], [3.22, 4.81, 10.68], [0.52, 10.71, 4.62], [5.36, 9.79, 8.57], [0.35, 1.77, 3.04], [8.13, 10.34, 0.42], [4.23, 5.58, 1.97], [5.64, 10.89, 2.2], [6.59, 4.59, 5.79], [10.8, 7.51, 7.69], [2.96, 0.67, 10.87], [5.55, 11.0, 10.76], [4.73, 6.52, 9.6], [5.94, 2.72, 2.49], [10.41, 8.16, 5.05], [2.0, 4.19, 3.58], [4.98, 6.96, 4.06], [0.8, 6.28, 9.94], [5.71, 7.12, 7.17], [1.76, 10.08, 2.25], [6.8, 2.12, 5.2], [4.88, 8.07, 1.4], [9.33, 3.52, 2.2], [6.77, 4.95, 8.9], [4.44, 2.99, 5.32], [0.22, 4.75, 1.42], [10.41, 7.36, 2.58], [1.63, 1.83, 8.88], [1.82, 7.88, 4.32], [3.33, 8.64, 10.33], [1.96, 7.05, 1.37], [3.38, 3.87, 8.09], [9.63, 2.7, 4.67], [9.72, 2.01, 7.4], [8.15, 1.0, 3.07], [2.46, 7.75, 7.81], [9.95, 10.23, 2.6], [8.17, 3.38, 10.72], [6.99, 8.14, 10.5], [10.37, 5.18, 4.64], [3.48, 1.36, 2.55], [9.71, 1.38, 0.5], [8.99, 4.66, 7.36], [10.86, 10.09, 7.75], [5.12, 2.86, 10.49]], "Si": [[3.71, 10.6, 6.27], [1.51, 1.24, 10.43], [5.87, 3.17, 6.06]]}}, "density": {"method": "The volume that VASP's r²SCAN+rVV10 gave after the learned potential's quench.", "known_error": "It was 4% from the measured density (root mean square) in 45 oxide glasses and dense films.", "g_per_cm3": 8.41}, "thermal_conductivity": {"method": "Calculated by the harmonic theory of Allen and Feldman, in r²SCAN+rVV10 without spin, by our plane-wave PAW DFT code. That relaxed the cell's atoms again at its volume, to 0.003 eV/Å, and found its force constants by perturbation theory, at 500 eV and Γ. They were interpolated to 4×4×4 wavevectors, with the long-ranged forces of the Born charges. A mode's diffusivity sums its couplings to the others by the heat flux, and we gave that sum's delta function a Gaussian's standard deviation of 1 meV, which is four spacings of the lower half of the modes. The modes have Bose–Einstein statistics, and the structure is frozen at every temperature. Anharmonicity, the long free paths of sound waves, any electrons' heat and a film's interfaces are left out.", "known_error": "It usually reads low, and it failed its check on films. For about 55 bulk oxide glasses at room temperature, it gave a median 0.8 of the measured value, and 0.65 to 1.1 for eight in ten. About a quarter of those were measured as diffusivities, which we multiplied by our own heat capacities. For 19 oxide and nitride films the median was 0.8 too, but that range was 0.5 to 1.6, and it predicted the changes between one laboratory's films no better than assuming none. In–Zn and In–Ga–Zn oxides read 0.45 to 0.75, and no oxide of Hf or Zr could be checked. Other temperatures are nearly unchecked, and the cold values can be much lower still, as Si₃N₄'s was at 100 K.", "at_300_k_w_per_m_k": 0.765, "along_x_y_and_z_at_300_k_w_per_m_k": [0.778, 0.762, 0.755], "by_temperature_w_per_m_k": {"100 K": 0.413, "150 K": 0.549, "200 K": 0.647, "250 K": 0.717, "300 K": 0.765, "400 K": 0.824, "500 K": 0.857, "600 K": 0.876}}, "dielectric_response": {"method": "Perturbation theory in r²SCAN+rVV10 by our DFT code, on a shifted 2×2×2 mesh, with the ions' part from the harmonic modes at Γ. One soft mode can dominate that part in a cell.", "known_error": "These weren't themselves checked against measurements. In 356 oxide cells both constants were a median 2% above those of a method in VASP, whose static constant erred by about 25% against measured oxides. That one was 1.6 to 1.8 times too high for five of nine films with much La or Zr, and only 0.4 to 0.6 of the four highest measured constants, those of Nb₂O₅, SrTa₂O₆, LaLuO₃ and a bismuth borate.", "electronic_dielectric_constant": 4.02, "static_dielectric_constant": 19.6, "mean_born_charges_e": {"Hf": 4.86, "La": 4.15, "Lu": 3.7, "O": -2.41, "Si": 3.3}}, "run_times": ["r²SCAN+rVV10 relaxation, perturbation theory with a field and Allen–Feldman sums in our DFT code (103 atoms): 884 s on 16 vCPUs (AMD EPYC)."]}